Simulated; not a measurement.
{"formula": "NbSbO4", "space_group": "Pna2_1", "property": "point defect", "of": {"defect": "Nb vacancy"}, "method": {"name": "r²SCAN supercell at one k-point, searched from several starting structures in PBEsol, relaxed in VASP, given its energies by single points in our DFT code, corrected for its size, and set against HSE06's band edges", "program": "VASP 6.6.1 for the supercells' structures, with our DFT code for their energies, our DFT code for the band edges and the permittivity, and pydefect 0.10.1 for the correction", "known_error": "This sort of defect wasn't checked systematically, but donors' levels deeper than 0.1 eV were 0.4 eV from measured ones on average, and anion vacancies' 0.6 eV; formation energies were 0.5 eV off for Schottky and Frenkel pairs, nearly all in halides, and a like calculation of neutral oxygen vacancies was 0.8 eV off. All those tests but the oxygen vacancies' had VASP's energies for the supercells, and not our DFT code's. The cells weren't relaxed again in our DFT code, which would usually change the energies only slightly. A capture's relaxation and emission peak are more sensitive to that."}, "notes": ["Charges from +3 to −5 were calculated, in a supercell of 96 atoms whose images lie 11.1 Å apart. There, at one mean-value k-point, away from Γ, VASP relaxed 66 defect structures with PBEsol, and then, with r²SCAN, the best at each charge that the defect held. A relaxation stops, often at its first step in the second functional, once it is predicted to gain under 4 meV more in the first or 8 meV in the second, and that gain is counted. One that runs out of steps may have up to 50 meV left. The size correction (after Kumagai and Oba) uses a static permittivity of 28 to 127 by axis.", "Each charge's spin was chosen at a k-point that splits degenerate levels, and in PBEsol unless another came close there, so a higher one may be the true one. Only the nearest neighbours are listed, so longer bonds may be left out. In such a compound of Nb, HSE06's gap may be too wide as well as too narrow, and the levels' depths err with it. The edges' error also passes into the formation energies of charged states, and of those with a shallow or localised carrier.", "The remaining notes are on the crystal's structure and ground state.", "The gap in r²SCAN is typically 20 to 30% too narrow, by our tests."], "caution": "Some of these results are doubtful; see the notes after them.", "structure": {"cell": {"a": 5.567, "b": 4.93, "c": 11.915}, "sites": [["Nb", "4a", 0.1066, 0.014, 0], ["Sb", "4a", 0.0405, 0.4521, 0.253], ["O", "4a", 0.0768, 0.7025, 0.4361], ["O", "4a", 0.138, 0.2188, 0.5373], ["O", "4a", 0.1474, 0.8343, 0.8359], ["O", "4a", 0.1729, 0.1667, 0.1462]], "relaxed_in": "r²SCAN", "starting_structure": "a measured one from the Crystallography Open Database"}, "values": {"host_band_gap_eV": 3.73, "stable_charges": null, "transition_levels": [{"charges": "+3/-1", "above_valence_band_eV": null, "below_conduction_band_eV": null}, {"charges": "-1/-3", "above_valence_band_eV": 1.24, "below_conduction_band_eV": 2.48}, {"charges": "-3/-5", "above_valence_band_eV": null, "below_conduction_band_eV": null}], "formation_energy_with_fermi_level_at_valence_band_top_eV": {"+3": 3.83, "+2": null, "+1": null, "0": null, "-1": null, "-2": null, "-3": null, "-4": null, "-5": 13.48}, "formation_energy_with_fermi_level_in_mid_gap_eV": null, "growth_for_these_energies": {"favours_the_defect": "most", "chemical_potentials_from_elements_at_0_K_eV": {"Nb": -6.15}, "in_equilibrium_with": ["solid Nb₂O₅ from the Materials Project", "solid SbO₂ from the Materials Project"]}, "opposite_growth": {"chemical_potentials_from_elements_at_0_K_eV": {"Nb": -3.94}, "in_equilibrium_with": ["elemental Sb", "solid Nb₂O₅ from the Materials Project"], "adds_to_formation_energy_eV": 2.21}, "unpaired_electrons": {"+3": 0, "-1": null, "-3": null, "-5": null}}, "ground_state": {"method": "r²SCAN", "program": "our DFT code", "energy_above_hull_meV_per_atom": 0, "magnetic_order": "none"}, "notes_on_the_results": {"notes": ["Aligned by the mean electrostatic potential, HSE06's valence-band top lies 0.42 eV below r²SCAN's, and its conduction-band bottom 0.38 eV above r²SCAN's, whose gap is 2.92 eV with the supercell's settings. These values leave out spin–orbit coupling, which narrows the ground state's gap by 0.02 eV. Unless it is said below, a deep level stays put while those edges move, so its depth changes by that edge's shift.", "The formation energies and levels are from single points in our DFT code with r²SCAN, at the same k-point, on the structures that VASP relaxed: the perfect cell's and the defect's at charges of +3, +2, +1, 0, −1, −2, −3, −4 and −5, and also as the trapped hole distorts it. The elements' energies are our DFT code's too, as the chemical potentials are. The structures, the spins, the orbitals that decide which states count and the relaxation that follows a capture are VASP's. So are r²SCAN's own gap and band edges above, and the energy by which the perfect crystal traps a carrier, which therefore compares only roughly with the energies here.", "The level (−1/−3) takes more than one electron at once (negative U), and there the charge −2 lies 0.32 eV higher.", "At a charge of −5, its 6 nearest O (at first 1.84 to 2.16 Å away) move by up to 0.3 Å outwards. At a charge of −3, one O atom nearby moves 1.6 Å away from the site, and then has 1 Sb at 1.96 Å and 1 Nb at 2.01 Å. At a charge of −1, with two unpaired electrons and 92% of the atoms' spin on two O, one O atom nearby moves 1.6 Å towards the site, and then has 1 O at 1.23 Å. At a charge of +3, one O atom nearby moves 3.6 Å, into the empty site, and then has 1 O at 1.41 Å, while 2 other O atoms move 2.1 to 2.7 Å.", "At a charge of +1 it or the atoms near it can rearrange, but the best such structure that was found misses being stable by 0.66 eV where it comes nearest: one O atom nearby moves 2.3 Å, into the empty site, and then has 2 O at 1.41 to 1.48 Å, while one other O atom moves 1.9 Å.", "At a charge of −1 at least one starting structure didn't settle, or rearranged the whole cell, and is left out. At a charge of −3 or above, the vacancy's holes can bond the anions around it in many ways. So further starting structures brought those anions together, or moved one towards the empty site. The most promising new structures, if any, were also relaxed in r²SCAN, and count where it finds them clearly lower. A still lower one isn't ruled out. At a charge of −5 the correction for the cell's size is 1.3 eV. It takes the charge as a point, and hasn't been tested here at so high a charge, so what rests on that state is less sure than usual.", "With the Fermi level at the conduction-band bottom, Sb on Nb's site and a distant vacancy of Sb together cost 0.8 eV less by VASP, so there this vacancy may turn into such a pair.", "O₂ is taken as no richer than at 1000 K and 1 bar, and all else is at 0 K. With the Fermi level near enough to the conduction-band bottom its energy is below zero, so it would form until it had pushed the Fermi level back.", "Separate calculations, on this crystal or similar ones, suggest that, at a charge of +2, +1, 0, −1, −2, −3, −4 or −5, the vacancy may have a lower structure than this search found. So the values that this is estimated to change most aren't given, and others may be off by some tenths of an eV. The other values and notes are for the structures that were found, which may persist behind a barrier that wasn't calculated."]}, "run_times": {"this_property": ["Our DFT code, r²SCAN single point (24 atoms, 24 k-points): 15 s on 4 vCPUs (AMD EPYC).", "Our DFT code, HSE06 single point (24 atoms, 24 k-points): 84 s on 16 vCPUs (AMD EPYC).", "Our DFT code, HSE06 single point with band energies (24 atoms, 24 k-points, bands at 1 k-point): 95 s on 16 vCPUs (AMD EPYC).", "Our DFT code, r²SCAN single point with band energies (24 atoms, 64 k-points, bands at 4 k-points): 27 s on 4 vCPUs (AMD EPYC).", "Our DFT code, r²SCAN DFPT Γ-point phonons, permittivity and Born charges with their ground state (24 atoms, 24 k-points, further k-points of its own for the field's response): 3.2 min on 16 vCPUs (Intel Xeon).", "Our DFT code, r²SCAN DFPT Γ-point phonons with their ground state (24 atoms, 120 k-points): 7.3 min on 16 vCPUs (Intel Xeon).", "pydefect, finite-size charge corrections, 91 runs: 2 to 9 s each on 4 vCPUs (AMD EPYC), summing to 4.8 min.", "Our DFT code, r²SCAN single point, 11 runs (1 k-point): from 31 s (95 atoms, charged cell) to 5.5 min (95 atoms, spin-polarised, charged cell) on 4 vCPUs (Intel Xeon), summing to 24 min.", "Our DFT code, r²SCAN single point with band energies (24 atoms, 64 k-points, bands at 14 k-points): 46 s on 4 vCPUs (Intel Xeon).", "Its runs, timed or not, include those on the perfect crystal, and any on an element, but not those behind its hull of competing phases."]}}